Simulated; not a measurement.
{"formula": "HfNiSn", "space_group": "F-43m", "property": "relaxed structure and ground state", "method": {"name": "vdW-DF2", "program": "VASP 6.6.1", "in_general": "The crystal is relaxed with density functional theory in VASP, a plane-wave PAW code, using vdW-DF2, a nonlocal van der Waals functional, with spin. DFT starts from a learned potential's guess (PET-MAD or PET-OMat) where that lies near the starting structure, and from the starting structure too where the guess goes far. A few collinear magnetic orders are tried wherever a moment survives, and the relaxation keeps the starting symmetry unless such an order lowers it. All this is at 0 K, for perfectly ordered crystals, without zero-point energy, spin–orbit coupling or a Hubbard U. VASP gives the energies, forces and stresses, and our own optimiser moves the atoms and the cell, with the stress corrected for the finite cutoff."}, "values": {"volume_Å3_per_atom": 20.46, "density_g_per_cm3": 9.63, "formation_energy_eV_per_atom": -0.485, "band_gap_eV": 0.37, "least_direct_gap_eV": 1.09, "magnetic_order": "none"}, "structure": {"cell": {"a": 6.262}, "sites": [["Hf", "4a", 0, 0, 0], ["Ni", "4c", 0.25, 0.25, 0.25], ["Sn", "4b", 0.5, 0.5, 0.5]], "relaxed_in": "vdW-DF2", "starting_structure": "a calculated one from the Materials Project", "before_relaxation": {"space_group": "F-43m", "cell": {"a": 6.069}, "sites": [["Hf", "4a", 0, 0, 0], ["Ni", "4c", 0.25, 0.25, 0.25], ["Sn", "4b", 0.5, 0.5, 0.5]]}}, "notes_on_the_results": {"notes": ["Relaxed HfNiSn: space group F-43m, 3 atoms in the primitive cell, 20.46 Å³ per atom, 9.63 g/cm³", "Neighbours: Hf has 4 Ni at 2.71 Å and 6 Sn at 3.13 Å. Ni has 4 Hf at 2.71 Å and 4 Sn at 2.71 Å. Sn has 4 Ni at 2.71 Å and 6 Hf at 3.13 Å.", "Formation energy: −0.485 eV per atom, from hcp Hf (space group P6_3/mmc), ferromagnetic fcc Ni (space group Fm-3m) and grey Sn (space group Fd-3m).", "Magnetism: no moments survive from a start with parallel spins.", "Band gap (vdW-DF2): 0.37 eV, indirect, from Γ to X. The least direct gap is 1.09 eV, at X."]}, "run_times": {"this_calculation": ["VASP, vdW-DF2 single point, 5 runs (3 atoms): from 23 s (4×4×4 k-mesh, spin-polarised, light settings) to 28 s (8×8×8 k-mesh) on 16 vCPUs, summing to 2.1 min.", "The learned potential PET-OMat, finite-difference Hessian to precondition DFT's relaxation (3 atoms): 11 s on 4 vCPUs (AMD EPYC).", "VASP, vdW-DF2 relaxation (3 atoms, 6×6×6 k-mesh, 3 steps): 77 s on 16 vCPUs (AMD EPYC).", "VASP, vdW-DF2 single point with band energies (3 atoms, 7×7×7 k-mesh, bands at 78 k-points): 38 s on 16 vCPUs (AMD EPYC).", "Together these used 65 vCPU-minutes."]}}